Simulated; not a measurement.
{"formula": "CsNbB2O6", "space_group": "Pmn2_1", "property": "point defect", "of": {"defect": "interstitial B"}, "method": {"name": "r²SCAN supercell at one k-point, searched from several starting structures in PBEsol, relaxed in VASP, given its energies by single points in our DFT code, corrected for its size, and set against HSE06's band edges", "program": "VASP 6.6.1 for the supercells' structures, with our DFT code for their energies, our DFT code for the band edges and the permittivity, and pydefect 0.10.1 for the correction", "known_error": "This sort of defect wasn't checked systematically, but donors' levels deeper than 0.1 eV were 0.4 eV from measured ones on average, and anion vacancies' 0.6 eV; formation energies were 0.5 eV off for Schottky and Frenkel pairs, nearly all in halides, and a like calculation of neutral oxygen vacancies was 0.8 eV off. All those tests but the oxygen vacancies' had VASP's energies for the supercells, and not our DFT code's. The cells weren't relaxed again in our DFT code, which would usually change the energies only slightly. A capture's relaxation and emission peak are more sensitive to that."}, "notes": ["Each charge's spin was chosen at a k-point that splits degenerate levels, and in PBEsol unless another came close there, so a higher one may be the true one. Only its likeliest places were calculated, so a lower one may have been missed. Only the nearest neighbours are listed, so longer bonds may be left out. In such a compound of Nb, HSE06's gap may be too wide as well as too narrow, and the levels' depths err with it. The edges' error also passes into the formation energies of charged states, and of those with a shallow or localised carrier.", "The remaining notes are on the crystal's structure and ground state.", "In a wide-gap oxide of Ti, V, Nb, Ta, Mo or W, the gap in r²SCAN is typically 0 to 15% below the measured edge of absorption, by our tests."], "caution": "Some of these results are doubtful; see the notes after them.", "values": {"host_band_gap_eV": 4.82, "stable_charges": null, "transition_levels": [{"charges": "+3/+2", "above_valence_band_eV": 3.11, "below_conduction_band_eV": 1.7, "kind": "electron localised at the defect"}, {"charges": "+2/+1", "above_valence_band_eV": null, "below_conduction_band_eV": null}, {"charges": "+1/0", "above_valence_band_eV": null, "below_conduction_band_eV": null}], "formation_energy_with_fermi_level_at_valence_band_top_eV": {"+3": -8.7, "+2": -5.58, "+1": null, "0": null, "-1": 8.14}, "formation_energy_with_fermi_level_in_mid_gap_eV": -1.47, "growth_for_these_energies": {"favours_the_defect": "most", "chemical_potentials_from_elements_at_0_K_eV": {"B": -0.83}, "in_equilibrium_with": ["solid CsB₃O₅ from the Materials Project", "solid NbBO₄ from the Materials Project", "solid NbB from the Materials Project"]}, "opposite_growth": {"chemical_potentials_from_elements_at_0_K_eV": {"B": -5.09}, "in_equilibrium_with": ["O₂ gas at 1000 K and 1 bar", "solid CsNbO₃ from the Materials Project"], "adds_to_formation_energy_eV": 4.27}, "unpaired_electrons": {"+3": 0, "+2": 1, "+1": 0, "0": null}, "capture_of_a_carrier": {"charge_before": 2, "captures": "hole", "zero_phonon_line_eV": 3.11, "relaxation_energy_eV": 1.1, "mean_phonon_energy_meV": 109, "huang_rhys_factor": null, "classical_barrier_to_nonradiative_capture_eV": 0.92, "emission_peak_if_radiative_eV": 2.01, "emission_width_at_300_K_eV": 0.83}}, "structure": {"cell": {"a": 7.579, "b": 3.996, "c": 9.766}, "sites": [["Cs", "2a", 0, 0.0305, 0], ["Nb", "2a", 0, 0.3859, 0.3897], ["B", "4b", 0.1632, 0.5111, 0.678], ["O", "2a", 0, 0.5346, 0.7439], ["O", "2a", 0, 0.937, 0.3889], ["O", "4b", 0.1765, 0.4408, 0.5429], ["O", "4b", 0.191, 0.4346, 0.2551]], "relaxed_in": "r²SCAN", "starting_structure": "a measured one from the Crystallography Open Database"}, "ground_state": {"method": "r²SCAN", "program": "our DFT code", "energy_above_hull_meV_per_atom": 0, "magnetic_order": "none"}, "notes_on_the_results": {"notes": ["Charges from +3 to −1 were calculated, in a supercell of 80 atoms whose images lie 11.0 Å apart. There, at one mean-value k-point, away from Γ, VASP relaxed about 40 defect structures with PBEsol, and then, with r²SCAN, the best at each charge that the defect held. A relaxation stops, often at its first step in the second functional, once it is predicted to gain under 4 meV more in the first or 8 meV in the second, and that gain is counted. One that runs out of steps may have up to 50 meV left. The size correction (after Kumagai and Oba) uses a static permittivity of 8.4 to 10.6 by axis.", "Aligned by the mean electrostatic potential, HSE06's valence-band top lies 0.74 eV below r²SCAN's, and its conduction-band bottom 0.27 eV above r²SCAN's, whose gap is 3.81 eV with the supercell's settings. Unless it is said below, a deep level stays put while those edges move, so its depth changes by that edge's shift.", "The formation energies and levels are from single points in our DFT code with r²SCAN, at the same k-point, on the structures that VASP relaxed: the perfect cell's and the defect's at charges of +3, +2, +1, 0 and −1, and also as the trapped electron distorts it. The elements' energies are our DFT code's too, as the chemical potentials are. The structures, the spins, the orbitals that decide which states count and the relaxation that follows a capture are VASP's. So are r²SCAN's own gap and band edges above, and the energy by which the perfect crystal traps a carrier, which therefore compares only roughly with the energies here.", "At the level (+3/+2) the electron is localised on a single Nb (one with 6 O neighbours). Its energy is taken from the orbital that it fills, in the distorted cell with that orbital empty, since r²SCAN would spread it out, and moves with the conduction-band bottom from r²SCAN to HSE06.", "At a charge of +3, it has 3 O at 1.34 to 1.38 Å, and one O atom has moved 0.9 Å towards it. At a charge of 0, with one unpaired electron and 77% of the atoms' spin on two Nb, it has 2 O at 1.36 to 1.44 Å. At a charge of +2 the defect has the localised electron. 81% of its orbital is on one Nb. The Nb's 6 bonds to O, of 1.84 to 2.39 Å, lengthen by between 0.02 and 0.10 Å.", "At a charge of +1 it or the atoms near it can rearrange, but the best such structure that was found misses being stable by 0.23 eV where it comes nearest: it has 2 O at 1.32 to 1.37 Å, and one O atom has moved 1.1 Å off its site.", "From its element at 0 K, whatever else that would form, it costs 0.83 eV less.", "At a charge of +2 the defect can capture a hole from the valence-band top, which frees 3.11 eV. The atoms then move, and give 1.10 eV to phonons, so the emission peaks at 2.01 eV. Of that relaxation, 0.47 eV is the correction for the cell's size, mostly for the ions' polarisation beyond it. The motion and its forces are only those within the cell. By the forces that set off that motion, the phonons' mean energy is 109 meV, and so the Huang–Rhys factor is 10. That makes the band 0.82 eV wide at half its height in the cold, and 0.83 eV at 300 K. The two states' parabolas cross 0.92 eV up, which is the classical barrier to capture without light. Any error in HSE06's gap passes into these energies. Stiff modes rule the phonons' mean energy, and far softer ones may rule the atoms' motion, so that Huang–Rhys factor can't be trusted. The hole is taken from its band's edge, though by this method it first traps itself in this crystal, by 0.85 eV, which would lower the zero-phonon line by as much. In our tests in GaN, this method's emission peaks were 0.15 to 0.9 eV too low.", "At a charge of +3, +1 and −1 at least one starting structure didn't settle, or rearranged the whole cell, and is left out.", "The closed shell at a charge of +1 came out unstable beside a stable open one, from whose structure it wasn't started. So a lower form or spin of it may have been missed, and its energy and levels aren't settled. By this method an electron also traps itself in the perfect crystal, by 0.27 eV, so no more than the rest of its depth binds it to the defect.", "These numbers aren't settled, and are only for information. With the Fermi level at the valence-band top, the formation energy came out at −1.15 eV at a charge of +1.", "O₂ is taken as no richer than at 1000 K and 1 bar, and all else is at 0 K. With the Fermi level near enough to the valence-band top its energy is below zero, so it would form until it had pushed the Fermi level back.", "The search started with this B in the crystal's open spaces, in a bond, and sharing a site with an atom of each element, though the outermost charges may have begun only in the open spaces. Where that left a charge with several likely forms, r²SCAN relaxed each, and chose among them. A lower form that none of the starts leads to isn't ruled out.", "At some charges this defect may be lower with a carrier that traps itself beside it, since such a trap wasn't sought at every charge. So the values that this is likeliest to change aren't given, and the others are for the structures that were found."]}, "run_times": {"this_property": ["Our DFT code, r²SCAN single point, 8 runs: from 16 s (20 atoms, 36 k-points) to 60 s (81 atoms, 1 k-point, spin-polarised, charged cell) on 4 vCPUs (Intel Xeon), summing to 4.5 min.", "Our DFT code, HSE06 single point with band energies (20 atoms, 20 k-points, bands at 4 k-points): 45 s on 16 vCPUs (AMD EPYC).", "Our DFT code, r²SCAN single point with band energies (20 atoms, 72 k-points, bands at 4 k-points): 23 s on 4 vCPUs (AMD EPYC).", "Our DFT code, r²SCAN DFPT Γ-point phonons, permittivity and Born charges with their ground state (20 atoms, 36 k-points, further k-points of its own for the field's response): 57 s on 16 vCPUs (AMD EPYC).", "pydefect, finite-size charge corrections, 60 runs: 1 to 5 s each on 4 vCPUs, summing to 3.1 min.", "Our DFT code, r²SCAN single point with band energies (20 atoms, 72 k-points, bands at 14 k-points): 49 s on 4 vCPUs (Intel Xeon).", "Its runs, timed or not, include those on the perfect crystal, and any on an element, but not those behind its hull of competing phases."]}}